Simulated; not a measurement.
{"material": "amorphous SiO₂/largely crystalline HfO₂ with an oxide layer of 75% Ba and 25% Sc", "family": "dipole layers between amorphous silica and largely crystalline hafnia", "design": {"dopant": "Ba", "codopant": "Sc", "share": 25}, "added_cations_1e14_per_cm2": {"Ba": 5.44, "Sc": 1.81}, "method": "Learned potentials made this structure. NEP89 quenched the two films, and PET-MAD relaxed them, and then, with every mass set to 25 u, melted the middle of the stack at 5000 K, held it at 3200 K for 4.5 ps, cooled it to 1400 K in 9 ps and then to 100 K, and relaxed it. r²SCAN at 500 eV (PAW, Γ point, dipole correction) then relaxed it for up to 12 steps, towards 0.12 eV/Å. Atoms tagged 0 stayed where the potentials put them, and those tagged 2 moved as one body. The undoped stacks' and crystalline oxides' values were calculated beforehand in the DFT code, with the same PAW files. A threshold shift is the vacuum step of a blank, which is the same stack with a layer of HfO₂, less this stack's.", "check_against_measurements": "This method missed its check: for six elements, differences between mean shifts were 0.32 V off, where 0.25 was allowed and predicting no change gives 0.44. That supports a large change's direction, and not its size. The other quantities are unchecked. No measured shift was compared for Ba. Measured with Sc alone, in other stacks: −0.05 V for a whole film of its oxide, with fixed charge taken out (Adachi et al., ECS Transactions 11(4), 157, 2007).", "limits": "There is no silicon channel, gate metal or fixed charge, and the layer was put at the interface by hand. The potentials have no explicit long-range electrostatics. PET-MAD's energies favour large dipoles more than r²SCAN's do, so it probably exaggerates differences between layers. The slab's free faces can set its gap. The melt's height is fixed by an assumed volume for each oxide, which the added thickness mostly repeats.", "note": "This is one small glass. Its step scatters from glass to glass by 0.6 to 1.2 V, depending on the layer, so only the mean of many is a prediction. A state's shares are as the DFT code divides it among the atoms, and another division would give other shares.", "zero_of_the_shifts": "The blank only adds HfO₂ to HfO₂, which should shift nothing, yet its vacuum step lies 0.26 ± 0.05 V from that of the stack with no layer, for an unknown cause. So the zero of these shifts is unsure by about that much, and those from the blank were mostly more negative than the measured ones.", "threshold_shift_of_all_cells_V": {"mean": -1.13, "standard_error": 0.088, "cells": 126, "mean_from_the_stack_with_no_layer": -0.873}, "r2SCAN": {"vacuum_step_hafnia_less_silica_eV": -0.371, "slab_gap_eV": 3.678, "highest_filled_state_shares": {"Si": 0.0, "O": 0.82, "Hf": 0.0, "Ba": 0.17, "Sc": 0.0}, "lowest_empty_state_shares": {"Si": 0.02, "O": 0.49, "Hf": 0.11, "Ba": 0.19, "Sc": 0.18}, "threshold_shift_V": -1.033, "largest_force_left_eV_per_angstrom": 0.032, "dopants": {"Ba": {"effective_coordination_number": 5.02, "oxygen_bond_angstrom": 2.618, "share_of_its_oxygens_on_Si": 0.77, "share_of_its_oxygens_on_Hf": 0.23}, "Sc": {"effective_coordination_number": 5.23, "oxygen_bond_angstrom": 2.086, "share_of_its_oxygens_on_Si": 0.45, "share_of_its_oxygens_on_Hf": 0.73}}, "Si_O_Si_bridges": 42, "oxygens_on_one_Si": 12, "O_O_bonds": 0}, "structure_from_the_learned_potentials": {"cell_angstrom": [10.5, 10.5, 29.0], "elements": "Si O Si O O Si Si O Si O O O O Si O Si O O O O Si O Si O O Si Si Si O O O O Si O O Si O O O Si O O O Si O Si O O O O O O O Si Si O O O O O O O Si Si Si O Si O O Si O O O Hf O O O Hf Hf O Hf O O O O O O O O O O Hf O O O Hf O O O Hf O O O O O Hf O O O Hf O Hf O Hf Hf O Hf O O O O O Hf Hf O Hf Hf O O O Hf O Hf Hf O O Hf O O O Hf O Hf Hf O Ba O O Ba O Ba Ba O Ba Sc O Sc O Ba O O", "tags": "00001100011011111111101000011110101011010100110101001100111000000000110012211121221212212221111111212211222122122122121112221111221221122122211111111111111111111", "positions_angstrom": [[4.75, 7.036, 8.473], [2.42, 5.132, 5.727], [0.911, 1.338, 5.992], [9.968, 1.146, 5.223], [8.205, 0.596, 11.947], [7.427, 5.721, 9.156], [4.015, 5.354, 6.105], [6.361, 6.863, 8.683], [9.177, 10.267, 5.656], [10.215, 8.215, 9.649], [5.785, 10.39, 11.703], [8.077, 5.046, 7.826], [2.913, 4.708, 13.123], [5.023, 1.262, 11.22], [4.676, 5.103, 11.252], [9.079, 7.754, 10.767], [2.494, 4.273, 10.346], [6.606, 0.823, 20.256], [7.187, 1.177, 9.48], [3.006, 9.144, 11.813], [1.422, 4.667, 9.202], [4.184, 5.686, 7.714], [3.013, 8.008, 10.737], [8.884, 2.545, 7.938], [4.571, 6.675, 5.317], [6.017, 2.934, 6.08], [1.333, 4.062, 6.321], [7.26, 9.742, 11.994], [2.18, 8.591, 9.393], [6.621, 4.721, 12.876], [2.428, 6.618, 11.394], [9.097, 10.41, 7.296], [10.306, 3.509, 11.288], [2.568, 8.235, 5.336], [4.695, 1.029, 9.559], [8.727, 3.839, 6.964], [0.718, 2.23, 11.617], [7.817, 8.822, 10.776], [7.56, 3.459, 5.875], [6.046, 4.271, 11.46], [10.188, 4.301, 6.327], [5.899, 2.612, 11.468], [1.618, 2.688, 5.486], [0.97, 7.788, 8.689], [1.313, 6.219, 8.781], [8.384, 1.417, 10.56], [4.386, 8.223, 7.413], [8.739, 2.903, 11.048], [6.209, 0.022, 7.332], [9.701, 0.806, 9.739], [0.701, 8.116, 7.154], [10.209, 9.089, 5.136], [0.027, 4.128, 9.772], [3.122, 5.126, 11.596], [6.171, 10.5, 5.702], [0.667, 1.459, 7.592], [8.535, 6.387, 10.105], [8.653, 4.038, 16.394], [4.325, 7.487, 9.946], [5.818, 1.536, 5.24], [7.659, 10.104, 5.126], [1.819, 3.884, 7.842], [4.148, 8.184, 5.79], [5.887, 1.155, 8.441], [1.2, 8.951, 5.85], [4.926, 4.071, 5.687], [9.696, 1.158, 8.182], [5.078, 9.391, 5.2], [10.277, 4.511, 12.514], [9.678, 5.407, 16.567], [1.77, 10.483, 5.862], [5.759, 2.565, 7.65], [0.992, 7.672, 16.957], [4.261, 2.543, 23.45], [0.261, 9.546, 21.862], [6.667, 4.333, 20.146], [9.372, 0.719, 19.962], [5.178, 6.063, 19.746], [6.927, 7.792, 22.347], [10.303, 9.077, 14.724], [4.264, 6.041, 23.449], [3.118, 0.793, 23.872], [6.694, 9.665, 18.227], [5.56, 7.791, 23.819], [3.748, 7.416, 14.66], [0.263, 6.045, 21.861], [5.512, 9.545, 21.863], [10.45, 2.223, 14.969], [0.308, 4.292, 23.816], [8.037, 2.542, 22.058], [8.04, 6.043, 22.056], [2.49, 7.892, 18.298], [3.241, 6.014, 18.038], [6.772, 4.547, 10.034], [1.372, 4.06, 20.1], [2.489, 4.208, 18.469], [4.18, 0.808, 19.554], [1.462, 0.804, 20.253], [8.368, 4.293, 23.869], [2.882, 0.799, 17.772], [5.509, 2.544, 21.863], [3.119, 7.794, 23.871], [0.587, 4.611, 16.935], [9.237, 0.709, 17.073], [0.258, 2.542, 21.859], [9.513, 2.542, 23.446], [3.117, 4.293, 23.874], [1.471, 8.039, 20.034], [5.559, 4.292, 23.819], [9.516, 9.542, 23.45], [6.73, 7.742, 20.091], [9.512, 6.042, 23.446], [0.311, 0.794, 23.818], [5.2, 2.566, 19.677], [1.676, 4.293, 22.346], [2.789, 9.544, 22.059], [7.86, 0.87, 18.626], [5.512, 6.042, 21.862], [9.321, 8.795, 18.694], [7.208, 9.034, 13.43], [6.616, 2.467, 18.188], [8.37, 0.795, 23.874], [4.263, 9.543, 23.448], [6.926, 0.793, 22.348], [8.293, 8.306, 16.32], [5.218, 9.539, 19.66], [10.18, 9.178, 16.672], [1.254, 2.311, 18.025], [2.786, 2.544, 22.061], [2.79, 6.042, 22.059], [0.201, 2.37, 19.866], [5.559, 0.794, 23.821], [1.676, 0.792, 22.344], [0.247, 9.654, 19.814], [4.156, 7.775, 19.838], [8.038, 9.543, 22.065], [1.678, 7.793, 22.345], [3.808, 9.4, 17.964], [8.369, 7.79, 23.873], [0.31, 7.794, 23.817], [6.925, 4.293, 22.345], [9.134, 2.961, 18.756], [10.126, 2.568, 16.772], [7.686, 7.723, 18.173], [4.077, 4.333, 19.882], [4.351, 9.656, 14.158], [3.666, 1.373, 12.013], [9.572, 7.641, 12.295], [4.972, 5.553, 14.901], [3.081, 0.814, 15.888], [2.11, 2.363, 13.809], [1.988, 0.7, 10.204], [3.784, 2.759, 17.983], [8.449, 3.214, 13.732], [7.64, 4.323, 18.371], [1.193, 10.007, 17.993], [8.793, 7.975, 14.215], [8.951, 6.029, 17.914], [1.343, 6.828, 13.884], [9.552, 6.195, 15.175], [6.319, 6.052, 18.029]]}, "structure_after_r2SCAN": {"cell_angstrom": [10.5, 10.5, 29.0], "elements": "Si O Si O O Si Si O Si O O O O Si O Si O O O O Si O Si O O Si Si Si O O O O Si O O Si O O O Si O O O Si O Si O O O O O O O Si Si O O O O O O O Si Si Si O Si O O Si O O O Hf O O O Hf Hf O Hf O O O O O O O O O O Hf O O O Hf O O O Hf O O O O O Hf O O O Hf O Hf O Hf Hf O Hf O O O O O Hf Hf O Hf Hf O O O Hf O Hf Hf O O Hf O O O Hf O Hf Hf O Ba O O Ba O Ba Ba O Ba Sc O Sc O Ba O O", "tags": "00001100011011111111101000011110101011010100110101001100111000000000110012211121221212212221111111212211222122122122121112221111221221122122211111111111111111111", "positions_angstrom": [[4.75, 7.036, 8.473], [2.42, 5.132, 5.727], [0.911, 1.338, 5.992], [9.968, 1.146, 5.223], [8.165, 0.535, 11.928], [7.421, 5.72, 9.138], [4.015, 5.354, 6.105], [6.361, 6.863, 8.683], [9.177, 10.267, 5.656], [10.224, 8.273, 9.628], [5.726, 10.439, 11.628], [8.077, 5.046, 7.826], [2.875, 4.725, 13.115], [4.969, 1.322, 11.194], [4.539, 5.053, 11.08], [9.039, 7.786, 10.673], [2.323, 4.27, 10.389], [6.192, 0.711, 19.98], [7.167, 1.163, 9.477], [3.004, 9.168, 11.763], [1.339, 4.658, 9.18], [4.184, 5.686, 7.714], [3.013, 8.004, 10.719], [8.884, 2.545, 7.938], [4.571, 6.675, 5.317], [6.017, 2.934, 6.08], [1.333, 4.062, 6.321], [7.168, 9.716, 11.886], [2.203, 8.566, 9.36], [6.427, 4.884, 12.825], [2.394, 6.644, 11.385], [9.097, 10.41, 7.296], [10.262, 3.479, 11.196], [2.568, 8.235, 5.336], [4.664, 1.083, 9.53], [8.727, 3.839, 6.964], [0.677, 2.204, 11.5], [7.763, 8.84, 10.648], [7.56, 3.459, 5.875], [5.93, 4.329, 11.414], [10.188, 4.301, 6.327], [5.858, 2.66, 11.486], [1.618, 2.688, 5.486], [0.97, 7.788, 8.689], [1.257, 6.211, 8.773], [8.37, 1.362, 10.55], [4.386, 8.223, 7.413], [8.702, 2.862, 10.996], [6.209, 0.022, 7.332], [9.68, 0.766, 9.725], [0.701, 8.116, 7.154], [10.209, 9.089, 5.136], [-0.076, 4.099, 9.672], [3.028, 5.13, 11.582], [6.171, 10.5, 5.702], [0.667, 1.459, 7.592], [8.565, 6.403, 10.012], [8.318, 3.891, 16.185], [4.338, 7.489, 9.951], [5.818, 1.536, 5.24], [7.659, 10.104, 5.126], [1.819, 3.884, 7.842], [4.148, 8.184, 5.79], [5.887, 1.155, 8.441], [1.2, 8.951, 5.85], [4.926, 4.071, 5.687], [9.696, 1.158, 8.182], [5.078, 9.391, 5.2], [10.264, 4.496, 12.409], [9.344, 5.256, 16.387], [1.77, 10.483, 5.862], [5.759, 2.565, 7.65], [0.618, 7.506, 16.709], [3.812, 2.411, 23.181], [-0.188, 9.414, 21.593], [6.236, 4.199, 19.876], [8.969, 0.552, 19.673], [4.753, 5.926, 19.474], [6.478, 7.661, 22.078], [9.982, 8.933, 14.551], [3.815, 5.91, 23.18], [2.669, 0.662, 23.603], [6.328, 9.528, 17.975], [5.111, 7.659, 23.55], [3.53, 7.42, 14.716], [-0.186, 5.913, 21.592], [5.062, 9.413, 21.594], [10.183, 2.122, 14.754], [-0.141, 4.161, 23.547], [7.588, 2.411, 21.789], [7.59, 5.911, 21.787], [2.125, 7.763, 18.034], [2.873, 5.877, 17.78], [6.759, 4.578, 10.045], [0.933, 3.92, 19.839], [2.055, 4.093, 18.219], [3.778, 0.686, 19.299], [1.048, 0.668, 19.991], [7.918, 4.161, 23.6], [2.499, 0.676, 17.546], [5.06, 2.412, 21.594], [2.67, 7.662, 23.602], [0.246, 4.471, 16.776], [8.82, 0.544, 16.808], [-0.191, 2.41, 21.59], [9.064, 2.41, 23.177], [2.668, 4.162, 23.605], [1.084, 7.896, 19.762], [5.11, 4.16, 23.55], [9.066, 9.41, 23.181], [6.307, 7.604, 19.827], [9.063, 5.91, 23.178], [-0.138, 0.662, 23.55], [4.772, 2.462, 19.408], [1.227, 4.161, 22.077], [2.34, 9.412, 21.79], [7.446, 0.774, 18.374], [5.062, 5.91, 21.593], [8.951, 8.586, 18.47], [7.004, 8.907, 13.254], [6.182, 2.36, 17.895], [7.92, 0.663, 23.605], [3.814, 9.411, 23.179], [6.477, 0.661, 22.079], [7.912, 8.118, 16.078], [4.821, 9.407, 19.387], [9.789, 9.027, 16.467], [0.847, 2.137, 17.776], [2.337, 2.412, 21.792], [2.341, 5.91, 21.79], [-0.218, 2.22, 19.612], [5.11, 0.663, 23.552], [1.227, 0.66, 22.075], [-0.138, 9.502, 19.56], [3.753, 7.646, 19.574], [7.589, 9.412, 21.797], [1.229, 7.661, 22.076], [3.435, 9.281, 17.716], [7.92, 7.658, 23.604], [-0.139, 7.662, 23.549], [6.476, 4.161, 22.076], [8.693, 2.785, 18.516], [9.736, 2.374, 16.537], [7.304, 7.585, 17.939], [3.644, 4.214, 19.648], [4.249, 9.619, 14.091], [3.608, 1.427, 11.979], [9.475, 7.604, 12.198], [4.782, 5.554, 14.97], [2.807, 0.722, 15.68], [1.925, 2.386, 13.732], [1.972, 0.647, 10.175], [3.362, 2.652, 17.74], [8.278, 3.363, 13.565], [7.235, 4.184, 18.121], [0.81, 9.86, 17.734], [8.516, 7.775, 14.018], [8.571, 5.873, 17.702], [1.166, 6.801, 13.887], [9.239, 5.995, 14.964], [5.921, 5.908, 17.75]]}, "run_times": ["melt and quench of 2 cells with the learned potential PET-MAD, 64 runs (161 atoms): 2,143 to 4,355 s each on 4 vCPUs (AMD EPYC, Intel Xeon).", "r²SCAN relaxation, 127 runs (161 atoms): 105 to 1,159 s each on 16 vCPUs (AMD EPYC, Intel Xeon).", "HSE06 single point, 4 runs (161 atoms): 403 to 1,160 s each on 16 vCPUs (AMD EPYC, Intel Xeon)."]}